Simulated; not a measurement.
{"formula": "C2H4K2N2O5", "space_group": "P2_1/c", "property": "point defect", "of": {"defect": "H vacancy", "site_is_one_of": [["H", "4e", 0.4089, 0.1508, 1.0101], ["H", "4e", 0.4176, 0.6055, 0.1094], ["H", "4e", 0.4524, 0.1261, 0.7814], ["H", "4e", 0.4279, 0.1806, 0.3941]]}, "method": {"name": "HSE06 supercell at one k-point, with the atoms held where r²SCAN+rVV10 left them after a search in PBEsol, and corrected for its size", "program": "VASP 6.6.1, with our DFT code for the band gap and the permittivities, and pydefect 0.10.1 for the correction"}, "notes": ["The remaining notes are on the crystal's structure and ground state.", "The gap in r²SCAN+rVV10 is typically 20 to 30% too narrow, by our tests."], "caution": "Some of these results are doubtful; see the notes after them.", "values": {"host_band_gap_eV": 4.5, "stable_charges": [1, 0, -1], "transition_levels": [{"charges": "+1/0", "above_valence_band_eV": 0.4, "below_conduction_band_eV": 4.1}, {"charges": "0/-1", "above_valence_band_eV": 2.46, "below_conduction_band_eV": 2.04}]}, "structure": {"cell": {"a": 7.73, "b": 13.367, "c": 7.045, "beta": 109.96}, "sites": [["K", "4e", 0.1192, 0.0286, 0.3225], ["K", "4e", 0.1868, 0.7376, 0.22], ["C", "4e", 0.1841, 0.1896, 0.7397], ["C", "4e", 0.3493, 0.1236, 0.8556], ["O", "4e", 0.0381, 0.1482, 0.6319], ["O", "4e", 0.1916, 0.595, 0.5137], ["O", "4e", 0.2086, 0.2176, 0.2639], ["O", "4e", 0.2665, 0.5366, 0.2054], ["O", "4e", 0.4444, 0.6596, 0.0305], ["N", "4e", 0.2594, 0.5067, 0.5222], ["N", "4e", 0.2959, 0.0199, 0.8635], ["H", "4e", 0.4089, 0.1508, 1.0101], ["H", "4e", 0.4176, 0.6055, 0.1094], ["H", "4e", 0.4524, 0.1261, 0.7814], ["H", "4e", 0.4279, 0.1806, 0.3941]], "relaxed_in": "r²SCAN+rVV10", "starting_structure": "a measured one from the Crystallography Open Database"}, "ground_state": {"method": "r²SCAN+rVV10", "program": "our DFT code", "energy_above_hull_meV_per_atom": 331, "magnetic_order": "none"}, "notes_on_the_results": {"notes": ["Charges from +3 to −1 were calculated, in a supercell of 120 atoms whose images lie 8.5 Å apart. There, at one mean-value k-point, away from Γ, VASP relaxed ten defect structures with PBEsol, and then, with r²SCAN+rVV10, the best at each charge that the defect held. A relaxation stops, often at its first step in the second functional, once it is predicted to gain under 4 meV more in the first or 8 meV in the second, and that gain is counted. One that runs out of steps may have up to 50 meV left. The size correction (after Kumagai and Oba) uses a static permittivity of 4.5 to 5.5 by axis. Of the four sites that H has, only three were calculated.", "VASP then ran HSE06 on three of the defect's structures and on the perfect cell, with the atoms held. Those are the states that were stable in r²SCAN or might become so, and the hybrid hasn't tested any other charge. The valence-band top is the perfect cell's highest level, moved by r²SCAN's step from its k-point to the true top, and the gap of 4.5 eV is HSE06's by our DFT code.", "As the Fermi level rises through the gap, the defect's charge goes from +1 to 0, then −1. (+1/0) lies 0.40 eV above the valence-band top and 4.10 eV below the conduction-band bottom. (0/−1) lies 2.46 eV above the valence-band top and 2.04 eV below the conduction-band bottom.", "Counting from the valence-band top, the study from r²SCAN+rVV10's energies, in the same gap, has (+1/0) at 0.42 eV; (0/−1) at 2.35 eV.", "At a charge of +1, its nearest C (at first 1.09 Å away) moves about 0.75 Å outwards. At a charge of 0, with one unpaired electron and 73% of the atoms' spin on one C, one O and one N, its nearest C (at first 1.09 Å away) moves about 0.55 Å outwards. At a charge of −1, its nearest C (at first 1.09 Å away) moves about 0.2 Å outwards.", "At a charge of +1, HSE06 leaves a force of 1.1 eV/Å, net of any in the perfect cell, on an atom, so that state might gain up to some tenths of an eV by relaxing.", "It didn't settle on every site, so a lower one may have been missed.", "In the study in r²SCAN, the last hole at a charge of +1 is bound hardly more deeply, if at all, than one that traps itself in the perfect crystal, which gains 0.91 eV with its self-interaction avoided. So it may belong or pass to the host, and that charge may not be stable. HSE06 often makes so wide a gap too narrow, by a few tenths of an eV or, in the widest, by over 2 eV, so levels may lie further from one edge or both than is given, and one just inside the true gap may be missed."], "on_the_method": {"known_error": "This sort of defect wasn't checked systematically, but donors' levels deeper than 0.1 eV were 0.3 eV from measured ones on average, and anion vacancies' 0.5 eV."}}, "run_times": {"this_property": ["Our DFT code, r²SCAN single point, 2 runs (60 atoms): 10 s (20 k-points) and 21 s (60 k-points) on 16 vCPUs (AMD EPYC).", "Our DFT code, r²SCAN single point with band energies, 3 runs (60 atoms): from 14 s (32 k-points, bands at 4 k-points) to 28 s (20 k-points, bands at 81 k-points) on 16 vCPUs (AMD EPYC), summing to 67 s.", "Our DFT code, HSE06 single point with band energies (60 atoms, 10 k-points, bands at 2 k-points): 2.9 min on 32 vCPUs (AMD EPYC).", "Our DFT code, r²SCAN DFPT Γ-point phonons, permittivity and Born charges with their ground state (60 atoms, 20 k-points, further k-points of its own for the field's response): 3.7 min on 16 vCPUs (AMD EPYC).", "pydefect, finite-size charge corrections, 9 runs: 2 to 3 s each on 4 vCPUs (AMD EPYC), summing to 24 s.", "Its runs, timed or not, include those on the perfect crystal, and the semilocal search for the defect's structures."]}}